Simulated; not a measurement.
{"formula": "TiNi5Al2", "space_group": "I4/mmm", "property": "relaxed structure and formation energy", "method": {"name": "r²SCAN", "program": "dft", "known_error": "On alloys and other crystals with few anions or none in our tests, it missed measured formation enthalpies by 0.05 eV per atom and volumes by 1.5% on average. Its competing phases and elements may have used any of our builds. Put on one zero, their energies agreed within 0.13 meV per atom in nine of ten, but about one magnetic run in fifty ended in another state."}, "notes": ["A learned potential took the relaxation's first steps, and DFT finished it. No distortion of lower symmetry was looked for, except any that an order of spins or orbitals brings, so the crystal may be unstable against one.", "The hull is built from a list of measured and predicted phases of these elements, in the same method. Most of those were relaxed by a learned potential and then loosely by DFT, which in a few left the potential's cell as it was.", "In our tests the cohesive energies of 22 transition metals missed by 0.4 eV per atom on average, and a compound carries its elements' errors in proportion.", "The states at the Fermi level are averaged over about 0.1 eV.", "A label such as Ni1 counts that element's sites, in the structure's order.", "The formation energy is relative to ω-Ti (lower in r²SCAN than its usual form), ferromagnetic fcc Ni and fcc Al.", "Our list of phases has no other structure of this formula, so none was compared."], "structure": {"cell": {"a": 3.721, "c": 13.41}, "sites": [["Ti", "2a", 0, 0, 0], ["Ni", "2b", 0, 0, 0.5], ["Ni", "8g", 0, 0.5, 0.1279], ["Al", "4e", 0, 0, 0.2518]], "relaxed_in": "r²SCAN", "before_relaxation": {"source": "a calculated one from the Alexandria database", "space_group": "I4/mmm", "cell": {"a": 3.756, "c": 13.578}, "sites": [["Ti", "2a", 0, 0, 0], ["Ni", "2b", 0, 0, 0.5], ["Ni", "8g", 0, 0.5, 0.128], ["Al", "4e", 0, 0, 0.2518]]}}, "values": {"formation_energy_eV_per_atom": -0.528, "energy_above_hull_meV_per_atom": 43, "cohesive_energy_eV_per_atom": 4.92, "band_gap_eV": 0.0, "states_at_fermi_level_per_eV_per_atom": 0.34, "unenhanced_sommerfeld_coefficient_mJ_per_K2_per_mol_of_atoms": 0.81, "density_g_per_cm3": 7.07, "volume_Å3_per_atom": 11.6, "magnetic_order": "none", "dimensions_of_bonding": 3, "is_polar": false, "nearest_neighbours_Å": {"Ni–Al": 2.46, "Ni–Ni": 2.53, "Ti–Ni": 2.53}, "neighbours": {"Ti": "12 Ni (8 at 2.53 and 4 at 2.63 Å) [cuboctahedron]", "Ni1": "8 Ni at 2.53 Å and 4 Ti at 2.63 Å [cuboctahedron]", "Ni2": "4 Al (2 at 2.46 and 2 at 2.49 Å), 2 Ti at 2.53 Å and 6 Ni (2 at 2.53 and 4 at 2.63 Å) [cuboctahedron]", "Al": "8 Ni (4 at 2.46 and 4 at 2.49 Å) and 4 Al at 2.63 Å [cuboctahedron]"}, "shortest_distances_of_other_pairs_Å": {"Ti–Al": 3.38, "Ti–Ti": 3.72}, "lowest_mixture_of_other_formulas": [{"formula": "NiAl", "space_group": "Pm-3m", "share_of_atoms": 0.5, "formation_energy_eV_per_atom": -0.676, "structure_is_from": "the Materials Project"}, {"formula": "TiNi3", "space_group": "P6_3/mmc", "share_of_atoms": 0.5, "formation_energy_eV_per_atom": -0.465, "structure_is_from": "the Materials Project"}], "energy_above_that_mixture_meV_per_atom": 43}, "notes_on_the_results": {"notes": ["The relaxed crystal is itself among the listed phases, one from Alexandria.", "No lower state came from starting with parallel spins."]}, "run_times": {"relaxation_and_ground_state": ["The learned potential PET-OMat, first guess at the structure, which DFT may not use (8 atoms): 10 s on 4 vCPUs (AMD EPYC).", "r²SCAN single point, 5 runs (8 atoms): from 6 s (400 k-points, light settings) to 16 s (400 k-points, spin-polarised, light settings) on 4 vCPUs, summing to 56 s.", "r²SCAN relaxation (8 atoms, 400 k-points, 5 steps): 17 s on 4 vCPUs (AMD EPYC).", "r²SCAN single point with band energies (8 atoms, 512 k-points, bands at 223 k-points): 33 s on 4 vCPUs (Intel Xeon).", "Together these used 7.7 vCPU-minutes."]}}